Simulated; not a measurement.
{"formula": "TaCoSn", "space_group": "F-43m", "property": "pair of antisites", "of": {"defect": "Sn and Ta on each other's sites", "charge": 0}, "method": {"name": "r²SCAN supercell, relaxed in a fixed cell", "program": "dft", "known_error": "It wasn't checked against measurement; in our tests larger cells changed it by up to 0.52 eV, and may change it by more where the two atoms aren't neighbours or leave their sites."}, "notes": ["Two nearby atoms of unlike elements, from among Co, Sn and Ta, were exchanged in a supercell of 60 atoms that repeats every 11.1 Å, and all atoms were relaxed in the fixed cell.", "Only the neutral defect was calculated, though in a crystal with a gap a charged one may cost less.", "The values leave out spin–orbit coupling.", "The remaining notes are on the crystal's structure and ground state.", "In an intermetallic compound, boride, carbide or silicide of a transition metal, the gap in r²SCAN can be too wide as well as too narrow."], "values": {"energy_to_exchange_two_nearby_atoms_eV": 3.0}, "structure": {"cell": {"a": 5.919}, "sites": [["Ta", "4a", 0, 0, 0], ["Co", "4c", 0.25, 0.25, 0.25], ["Sn", "4b", 0.5, 0.5, 0.5]], "relaxed_in": "r²SCAN", "starting_structure": "a calculated one from the Materials Cloud three-dimensional crystals database, as copied in the data set Massive Atomic Diversity"}, "ground_state": {"method": "r²SCAN", "program": "dft", "energy_above_hull_meV_per_atom": 0, "magnetic_order": "none"}, "notes_on_the_results": {"notes": ["The cheapest pair is Sn–Ta (2.96 Å), whose exchange takes 3.00 eV.", "The mean distance to the atoms that were nearest to each site goes from 2.56 to 2.44 Å with Ta on Sn's site (4 Co) and from 2.56 to 2.62 Å with Sn on Ta's site (4 Co).", "The crystal's gap in r²SCAN is 1.21 eV, and the swap leaves no level deep in it, and no free electrons or holes. Its filled levels lie up to about 0.2 eV above the valence band.", "A learned potential (PET-OMat) gave DFT its first guess, and found no other low minimum by pushing the atoms around this pair, leaving aside any in which it goes back. Further pairs were relaxed only with that potential, which puts Co–Ta (2.56 Å) and Co–Sn (2.56 Å) higher, though it can misrank them."]}, "run_times": {"this_property": ["The learned potential PET-OMat, relaxations of a supercell with an antisite pair (60 atoms, 3 defect positions): 24 s on 16 vCPUs (Intel Xeon).", "r²SCAN relaxation in a fixed cell, 2 runs (60 atoms, 2×2×2 k-mesh): 37 s (5 steps) and 38 s (4 steps) on 16 vCPUs (AMD EPYC).", "r²SCAN single point, 3 runs (60 atoms): from 62 s (2×2×2 k-mesh, spin-polarised) to 73 s (3×3×3 k-mesh) on 16 vCPUs (AMD EPYC), summing to 3.3 min.", "r²SCAN single point, 2 runs (3 atoms): 5 s (160 k-points) and 7 s (540 k-points) on 4 vCPUs (AMD EPYC).", "Together these used 80 vCPU-minutes.", "Its runs, timed or not, include those on the perfect crystal."]}}